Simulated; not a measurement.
{"formula": "CaSiN2", "space_group": "Pbca", "property": "relaxed structure and ground state", "method": {"name": "r²SCAN-L", "program": "VASP 6.6.1", "in_general": "The crystal is relaxed with density functional theory in VASP, a plane-wave PAW code, using r²SCAN-L, a meta-GGA functional that takes the density's Laplacian in place of the orbitals' kinetic energy, with spin. DFT starts from a learned potential's guess (PET-MAD or PET-OMat) where that lies near the starting structure, and from the starting structure too where the guess goes far. A few collinear magnetic orders are tried wherever a moment survives, and the relaxation keeps the starting symmetry unless such an order lowers it. All this is at 0 K, for perfectly ordered crystals, without zero-point energy, spin–orbit coupling, a Hubbard U or long-range dispersion forces. VASP gives the energies, forces and stresses, and our own optimiser moves the atoms and the cell, with the stress corrected for the finite cutoff. With moments it converges badly in VASP at these settings. In our tests on 16 small magnets a tenth of its runs failed, and only four crystals had a result after four or more hours on 16 CPUs. Four elements that it doesn't take here converged in it to energies that seem too low by over 0.1 eV per atom, and a compound could do the same.", "caveats": ["In our tests this functional took one or more elements, which it isn't run on, to energies that seem too low by over 0.1 eV per atom. A compound could do the same."]}, "structure": {"cell": {"a": 5.11, "b": 10.172, "c": 14.788}, "sites": [["Ca", "8c", 0.1513, 0.2256, 0.1877], ["Ca", "8c", 0.2404, 0.5089, 0.5652], ["Si", "8c", 0.1823, 0.23, 0.4374], ["Si", "8c", 0.2262, 0.5166, 0.812], ["N", "8c", 0.0967, 0.5232, 0.2154], ["N", "8c", 0.1515, 0.7242, 0.0362], ["N", "8c", 0.1972, 0.5724, 0.4095], ["N", "8c", 0.2232, 0.1807, 0.8378]], "relaxed_in": "r²SCAN-L", "starting_structure": "a measured one from the Crystallography Open Database", "before_relaxation": {"space_group": "Pbca", "cell": {"a": 5.123, "b": 10.207, "c": 14.823}, "sites": [["Ca", "8c", 0.1538, 0.2259, 0.1876], ["Ca", "8c", 0.2414, 0.5097, 0.565], ["Si", "8c", 0.1828, 0.23, 0.4372], ["Si", "8c", 0.2265, 0.5166, 0.8121], ["N", "8c", 0.0949, 0.5226, 0.2155], ["N", "8c", 0.1495, 0.7239, 0.0354], ["N", "8c", 0.1972, 0.5732, 0.409], ["N", "8c", 0.2238, 0.1798, 0.8382]]}}, "values": {"volume_Å3_per_atom": 12.01, "density_g_per_cm3": 3.32, "formation_energy_eV_per_atom": -1.318, "band_gap_eV": 3.78, "least_direct_gap_eV": 3.78, "magnetic_order": "none"}, "measured": ["Measured at 150 K: a = 5.123 Å, b = 10.207 Å and c = 14.823 Å (Gál et al., Inorganic Chemistry, 2004; COD 4311197). The relaxed volume is 0.8% smaller. In the measured cell, the relaxed fractional coordinates put every atom within 0.02 Å of its measured place."], "notes_on_the_results": {"notes": ["Relaxed CaSiN₂: space group Pbca, 64 atoms in the primitive cell, 12.01 Å³ per atom, 3.32 g/cm³", "Neighbours: Ca1 has 8 N (4 at 2.42 to 2.46 and 4 at 2.77 to 3.10 Å), 2 Si at 3.03 and 3.10 Å and 1 Ca at 3.03 Å [2 more N at 3.69 to 3.71 Å]. Ca2 has 6 N (4 at 2.39 to 2.47 and 2 at 2.79 to 3.01 Å) and 1 Si at 2.96 Å [1 more N at 3.27 Å]. Si1 and Si2 have 4 N at 1.73 to 1.77 Å [SiN₄ tetrahedron, angles 104 to 121°]. N1 and N3 have 2 Si at 1.74 to 1.77 Å (126 to 129° apart) and 4 Ca (2 at 2.39 to 2.46 and 2 at 2.77 to 3.07 Å). N2 and N4 have 2 Si at 1.73 to 1.75 Å (130 to 135° apart) and 3 Ca (2 at 2.42 to 2.47 and 1 at 2.79 to 3.10 Å). The shortest Si–Si distance is 3.13 Å.", "Formation energy: −1.318 eV per atom, from fcc Ca (space group Fm-3m), Si (space group Fd-3m) and N₂ molecules.", "Magnetism: no moments survive from a start with parallel spins.", "Band gap (r²SCAN-L): 3.78 eV, direct, at Γ. The valence bands are as high at a point near k = (0.16, 0, 0), to within 0.01 eV. The conduction bands are as low at a point near k = (0, 0.22, 0), to within 0.01 eV. Here k is in the reciprocal axes of the conventional cell."]}, "run_times": {"this_calculation": ["The learned potential PET-MAD, first guess at the structure, which DFT may not use (64 atoms): 13 s on 4 vCPUs (Intel Xeon).", "VASP, r²SCAN-L single point, 2 runs (64 atoms): 11 min (6 k-points, spin-polarised, light settings) and 20 min (30 k-points) on 16 vCPUs.", "The learned potential PET-OMat, finite-difference Hessian to precondition DFT's relaxation (64 atoms): 15 s on 4 vCPUs (AMD EPYC).", "VASP, r²SCAN-L relaxation (64 atoms, 6 k-points, 3 steps): 15 min on 16 vCPUs (Intel Xeon).", "VASP, r²SCAN-L single point with band energies (64 atoms, 16 k-points, bands at 56 k-points): 54 min on 16 vCPUs (AMD EPYC).", "Together these used 26 vCPU-hours."]}}